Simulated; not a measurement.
{"formula": "Cs2LiPuBr6", "space_group": "P-3m1", "property": "relaxed structure and formation energy", "method": {"name": "r²SCAN+U (U = 1 eV on Pu)", "program": "dft", "known_error": "On 18 oxides and halides of Np and Pu in our tests, each left out of the fit of its elements' energies, it missed measured formation enthalpies by 0.04 eV per atom on average, but, partly against estimated enthalpies, it put some halides 0.05 to 0.27 too low."}, "notes": ["A learned potential took the relaxation's first steps, and DFT finished it. No distortion of lower symmetry was looked for, except any that an order of spins or orbitals brings, so the crystal may be unstable against one.", "The values with spin–orbit coupling rest on a further run, with no atom moved and the spins started along c. All the others leave it out.", "The hull is built from a list of measured and predicted phases of these elements, in the same method. Most of those were relaxed by a learned potential and then loosely by DFT, which in a few left the potential's cell as it was.", "The energies of the metals with a U, and of O₂, F₂ and Cl₂, each have a shift that is fitted to measured formation enthalpies.", "The density takes Pu's mass number as 244.", "The formation energy is relative to bcc Cs, bcc Li, Pu's fitted energy and solid Br₂.", "The moments on plutonium are the spins alone, without the orbital moment, which opposes the spin and is usually as large or larger. The real moments on plutonium, and their order, may be quite different, or they may vanish. With five 5f electrons plutonium's real moment is about 1 μB at most, and with six it is zero, so a larger spin here doesn't mean a larger real moment.", "Plutonium has no stable isotope, so this crystal is radioactive.", "The formation energy isn't corrected for spin–orbit coupling.", "In our tests on NpO₂ and PuO₂, the gap in r²SCAN+U was 0.9 to 1.4 eV too narrow (against the measured gaps in McCleskey et al., J. Appl. Phys. 113, 013515, 2013).", "With spin–orbit coupling a gap in r²SCAN+U is usually too narrow, so it needn't be nearer the real one than the gap without.", "r²SCAN+U can choose the wrong magnetic order, or give one to a crystal that really has none."], "caution": "Some of these results are doubtful; see the notes after them.", "values": {"formation_energy_eV_per_atom": -2.004, "energy_above_hull_meV_per_atom": 11, "band_gap_eV": 1.88, "gap_is_direct": false, "least_direct_gap_eV": 1.89, "density_g_per_cm3": 4.56, "volume_Å3_per_atom": 36.29, "magnetic_order": "ferromagnetic", "kind_of_order_is_decided_in_this_method": false, "net_moment_μB_per_formula_unit": 5.0, "band_gap_with_spin_orbit_eV": 1.75, "dimensions_of_bonding": 3, "is_polar": false, "nearest_neighbours_Å": {"Li–Br": 2.78, "Pu–Br": 2.86, "Cs–Br": 3.91}, "neighbours": {"Cs": "12 Br (6 at 3.91, 3 at 3.95 and 3 at 4.28 Å) [CsBr₁₂ anticuboctahedron]", "Li": "6 Br at 2.78 Å [LiBr₆ octahedron]", "Pu": "6 Br at 2.86 Å [PuBr₆ octahedron, angles 85 to 95°]", "Br": "1 Li at 2.78 Å, 1 Pu at 2.86 Å and 4 Cs (2 at 3.91, 1 at 3.95 and 1 at 4.28 Å)"}, "shortest_distances_of_other_pairs_Å": {"Li–Pu": 3.43}, "lowest_mixture_of_other_formulas": [{"formula": "Cs3PuBr6", "space_group": "P2_1/c", "share_of_atoms": 0.6, "formation_energy_eV_per_atom": -2.081, "structure_is_by_analogy": true}, {"formula": "LiBr", "space_group": "P6_3mc", "share_of_atoms": 0.2, "formation_energy_eV_per_atom": -1.743, "structure_is_from": "the Materials Project"}, {"formula": "CsPu2Br7", "space_group": "Pnma", "share_of_atoms": 0.2, "formation_energy_eV_per_atom": -2.049, "structure_is_by_analogy": true}], "energy_above_that_mixture_meV_per_atom": 3}, "structure": {"cell": {"a": 7.815, "c": 6.861}, "sites": [["Cs", "2d", "1/3", "2/3", 0.2318], ["Li", "1a", 0, 0, 0], ["Pu", "1b", 0, 0, 0.5], ["Br", "6i", 0.1655, 0.8345, 0.76]], "relaxed_in": "r²SCAN+U (U = 1 eV on Pu)", "before_relaxation": {"source": "a calculated one from the Alexandria database", "space_group": "P-3m1", "cell": {"a": 7.922, "c": 6.928}, "sites": [["Cs", "2d", "1/3", "2/3", 0.2301], ["Li", "1a", 0, 0, 0], ["Pu", "1b", 0, 0, 0.5], ["Br", "6i", 0.163, 0.837, 0.7583]]}}, "notes_on_the_results": {"notes": ["Another state ties with parallel spins, which are shown by convention.", "The lowest orders that were compared lie within 1 meV per magnetic atom of each other, so in this method the crystal would order only below about 10 K, if at all, unless other pairs of spins couple more strongly.", "Through its 6 Br, Li shares faces with 2 Pu. Through its 6 Br, Pu shares faces with 2 Li. That count leaves out Cs.", "The crystal lies 11 meV per atom above another structure of this formula, one built by analogy with a form of Cs₂LiCeBr₆, in space group Fm-3m. That structure has a formation energy of −2.015 eV per atom and 35.3 Å³ per atom, and is listed with 10 atoms in its primitive cell. On its own mesh of k-points, that structure's gap is 2.0 eV in r²SCAN+U (a full calculation may find another magnetic order, and a gap that differs by about 1 eV).", "The LiBr in the mixture lies 7 meV per atom below its usual form, which is in space group Fm-3m (COD 9008664).", "The magnetic order is undecided, since the lowest states are too close to rank with confidence.", "An order of the f orbitals strains the crystal by up to 1.6% and shifts atoms by up to 0.10 Å, which is averaged out in the structure that is given.", "Occupations of the f shells' natural orbitals, out of 1 for each spin, with U = 1 eV on Pu: Pu, majority 1.00 × 3, 0.99 × 2, 0.08 × 2 and minority 0.05 × 2, 0.03, 0.02 × 2, 0.01, 0.00. These 5f orbitals are found without spin–orbit coupling, which would mix them, so the real states are combinations of them.", "The electrons with a U may settle in several states, and this is the lowest that a search found in this cell. The orbitals with a U have less symmetry than the starting structure, and the atoms were free to follow. An order of f orbitals can distort a crystal far more here than it really does.", "The band gap is indirect, from M to L. Both edges of the gap belong to the majority spin. The least direct gap within one spin lies at M."]}, "run_times": {"relaxation_and_ground_state": ["The learned potential PET-OMat, first guess at the structure, which DFT may not use (10 atoms): 7 s on 4 vCPUs (Intel Xeon).", "r²SCAN+U single point, 12 runs (spin-polarised): from 33 s (10 atoms, 18 k-points, light settings) to 2.8 min (10 atoms, 30 k-points) on 4 vCPUs (Intel Xeon), summing to 14 min.", "r²SCAN+U single point, 3 runs (20 atoms, spin-polarised, light settings): from 9 s (24 k-points) to 27 s (18 k-points) on 16 vCPUs, summing to 55 s.", "r²SCAN+U search for the lowest filling of the orbitals, 3 runs (10 atoms, 9 k-points, spin-polarised, light settings): 27 s to 3.0 min each on 4 vCPUs (Intel Xeon), summing to 6.3 min.", "r²SCAN+U relaxation, 5 runs (spin-polarised): from 36 s (10 atoms, 135 k-points, 2 steps) to 3.4 min (10 atoms, 36 k-points, 15 steps) on 16 vCPUs, summing to 9.8 min.", "r²SCAN+U single point with band energies, 2 runs (10 atoms, 128 k-points, spin-polarised): 25 s (bands at 66 k-points) and 98 s (bands at 46 k-points) on 16 vCPUs.", "r²SCAN+U single point with band energies (10 atoms, 18 k-points, bands at 18 k-points, spin-polarised): 82 s on 4 vCPUs (Intel Xeon).", "r²SCAN+U+SOC single point with band energies, 2 runs (10 atoms, 18 k-points): 49 s (bands at 18 k-points) and 4.8 min (with a search for the band edges over many further k-points) on 16 vCPUs (AMD EPYC).", "Together these used 6.3 vCPU-hours."]}}